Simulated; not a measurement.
{"formula": "MgNb3Ru4", "space_group": "I4/mmm", "property": "electric field gradients and quadrupole couplings", "method": {"name": "r²SCAN", "program": "dft", "known_error": "In our tests on 74 crystals, 83 quadrupole couplings of various elements lay typically 10% from the measured ones, and within 25% four times in five, though small ones can be far off."}, "notes": ["The gradients are for atoms at rest. Vzz is the tensor's principal value of largest size. A coupling is the size of eQVzz/h, for the isotope's tabulated quadrupole moment Q (Stone, IAEA, INDC(NDS)-0833, 2021). A site's number counts its element's sites in the structure's order."], "caution": "Some of these results are doubtful; see the notes after them.", "structure": {"cell": {"a": 4.431, "c": 12.551}, "sites": [["Mg", "2a", 0, 0, 0], ["Nb", "2b", 0, 0, 0.5], ["Nb", "4e", 0, 0, 0.2468], ["Ru", "8g", 0, 0.5, 0.1251]], "relaxed_in": "r²SCAN", "starting_structure": "a calculated one from the Alexandria database"}, "values": {"sites": {"Mg": {"Vzz_1e21_V_per_m2": 0.01}, "Nb1": {"Vzz_1e21_V_per_m2": -2.65, "asymmetry": 0.0, "Vzz_axis": "along c", "isotope": "93Nb", "quadrupole_coupling_size_MHz": 20.5, "highest_NQR_line_MHz": 3.42}, "Nb2": {"Vzz_1e21_V_per_m2": 1.98, "asymmetry": 0.0, "Vzz_axis": "along c", "isotope": "93Nb", "quadrupole_coupling_size_MHz": 15.3, "highest_NQR_line_MHz": 2.55}, "Ru": {"Vzz_1e21_V_per_m2": 0.63, "asymmetry": 0.42, "isotope": "101Ru", "quadrupole_coupling_size_MHz": 6.97, "highest_NQR_line_MHz": 2.02}}}, "ground_state": {"method": "r²SCAN", "program": "dft", "energy_above_hull_meV_per_atom": 0, "magnetic_order": "none"}, "notes_on_the_results": {"notes": ["By Löwdin's projections, Nb1's d orbitals hold 4.20 electrons, and dxy + dx²−y² − (dxz + dyz)/2 − dz² is −0.11, with z along the axis of Vzz; Nb2's d orbitals hold 4.13 electrons, and dxy + dx²−y² − (dxz + dyz)/2 − dz² is +0.07, with z along the axis of Vzz. These counts move charge from anions to cations, so they compare only between sites with like neighbours, and to about 0.03 electron. A positive imbalance makes Vzz more positive, but uneven p orbitals, which aren't counted, often outweigh it.", "At Mg and Ru, a coarser mesh of k-points may change the gradient by up to a quarter, or by 0.04 × 10²¹ V/m² where it is small.", "At Mg the asymmetry comes out as 0.00, and 25Mg's coupling and highest NQR line as 0.034 and 0.01 MHz. Only Vzz is given as a value, and it shows only that the gradient is near zero, since in a metal so small a one may be mostly the k-mesh's noise."]}, "run_times": {"this_property": ["r²SCAN single point with electric field gradients (8 atoms, 3,200 k-points): 13 s on 16 vCPUs (AMD EPYC).", "r²SCAN single point with electric field gradients (8 atoms, 1,600 k-points): 20 s on 4 vCPUs (AMD EPYC).", "r²SCAN single point (8 atoms, 800 k-points): 17 s on 4 vCPUs (AMD EPYC).", "Together these used 5.9 vCPU-minutes."]}}